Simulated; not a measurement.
{"formula": "Ca2In8Al", "space_group": "P4/mmm", "property": "Bader charges", "method": {"name": "r²SCAN, with Bader's analysis of the density", "program": "our DFT code", "known_error": "In our tests on over 100 crystals, our DFT code's and VASP's mean charges of an element differed by 0.01 e in the median, and by about 0.3 e at most, in perchlorates, where our DFT code's match a calculation with all the electrons."}, "notes": ["Sites are numbered by element in the order of the structure's list, and are given only where an element's atoms differ by 0.05 e or more.", "A Bader charge is not an oxidation state: in a salt it's usually smaller, and in an alloy it also counts how the atoms share the space.", "Our own script averages the atoms' charges, and gives any maximum of the density on a bond between two like atoms of a non-metal or metalloid to those atoms.", "Electrons between the atoms, as in an electride, count as an atom's unless the density has a maximum there."], "values": {"mean_charges_e": {"Ca": 1.31, "In": -0.39, "Al": 0.48}, "charges_of_unlike_sites_e": {"In1": -0.44, "In2": -0.39, "In3": -0.36}, "mean_basin_volumes_Å3": {"Ca": 14.7, "In": 29.6, "Al": 16.5}}, "structure": {"cell": {"a": 4.815, "c": 12.203}, "sites": [["Ca", "2g", 0, 0, 0.3118], ["In", "2e", 0, 0.5, 0.5], ["In", "2h", 0.5, 0.5, 0.3091], ["In", "4i", 0, 0.5, 0.13], ["Al", "1a", 0, 0, 0]], "relaxed_in": "r²SCAN", "starting_structure": "a calculated one from the Alexandria database"}, "ground_state": {"method": "r²SCAN", "program": "our DFT code", "energy_above_hull_meV_per_atom": 57, "magnetic_order": "none"}, "run_times": {"this_property": ["Our DFT code, r²SCAN single point with Bader charges (11 atoms, 294 k-points): 27 s on 4 vCPUs (AMD EPYC)."]}}